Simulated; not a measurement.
{"material": "amorphous La₀.₇Ca₀.₃O₁.₃₅ on 4H-SiC", "family": "amorphous insulators on GaN and silicon carbide", "design": {"channel": "4H-SiC", "host": "La", "guest": "Ca", "share": 0.3, "nitrogen": 0}, "what": "one periodic stack of amorphous La₀.₇Ca₀.₃O₁.₃₅ and 4H-SiC(0001), with two interfaces", "formula": "Ca11La26C120H24O62Si120", "method": "Quenched from the melt with the learned potential PET-MAD, and partly relaxed in r²SCAN with the channel's inner planes held. The barriers use this stack's line-up, HSE06 edges for the channel, and dielectric-dependent PBE0 edges for the vibrating glass. The channel is two mirrored halves, whose backs are capped with hydrogen and face each other across a gap.", "check_against_measurements": {"summary": "Barriers for holes were compared with 18 photoemission values from three groups, mostly of simple oxides on GaN. A change of insulator within one group's values was 0.63 eV off, against 1.03 eV for predicting no change, but among the metal oxides alone it was hardly better than predicting no change. Barriers for electrons failed the same check (1.6 eV off, no better than no change), and oxynitrides, the interface's own dipole and the other properties are unchecked.", "properties": {"barrier for holes": {"bar": "missed, with an error in a change of 0.63 eV, where 0.5 was allowed and predicting no change gives 1.03", "least_change_taken_as_resolved": "0.65 eV"}}, "failed": {"barrier for electrons": "an error in a change of 1.63 eV, against a bar of 0.50 and 1.60 for predicting no change"}}, "known_limit": "Against 12 measured cases on GaN and SiC, ten of this method's conduction edges were within about 0.8 eV, as often high as low. MgO's was about 3 eV too low, and that of an oxide of Al and Ti 1.5 eV too high. So a change in the barrier for electrons between insulators was no better than predicting none.", "caveats": ["By our own rule, a cell is partly crystallised if its cations' strongest Bragg peak is over half a perfect crystal's. Glassy ones have 0.15 to 0.4 of it, and some lie between.", "The hybrid's gaps of these glasses can miss those of real films by about 2 eV either way. Silica's is 9.9 eV against a measured 8.9 (Afanas'ev and Stesmans, 2000), and MgO's barriers on GaN are 2.3 eV for holes and 0.1 for electrons, against a measured 1.2 and 2.8 (Supardan and colleagues, 2019)."], "quench_ps": 13.8, "partly_crystallised": false, "strongest_bragg_peak_of_the_cations": 0.408, "barriers_ev": {"electrons": 0.479, "holes": 1.321}, "r2scan_gap_at_one_k_point_ev": 0.773, "largest_force_left_ev_angstrom": 0.265, "structure_from_learned_potential": {"lattice_angstrom": [[9.228, 5.328, 0.0], [-9.228, 5.328, 0.0], [0.0, 0.0, 46.579]], "sites_fractional": [["Si", 0.9969, 0.504, 0.5882], ["Si", 0.1662, 0.8332, 0.5805], ["Si", 0.009, 0.0074, 0.591], ["Si", 0.1657, 0.3358, 0.5891], ["Si", 0.3332, 0.666, 0.5911], ["Si", 0.3431, 0.17, 0.5881], ["Si", 0.4977, 0.5, 0.5906], ["Si", 0.6677, 0.8383, 0.5905], ["Si", 0.4967, 0.9936, 0.5908], ["Si", 0.6662, 0.3372, 0.5797], ["Si", 0.8308, 0.6692, 0.591], ["Si", 0.8329, 0.177, 0.5899], ["C", 0.1675, 0.667, 0.5748], ["C", 0.3348, 0.9995, 0.5749], ["C", 0.1731, 0.1704, 0.5758], ["C", 0.3329, 0.5013, 0.5758], ["C", 0.4991, 0.8327, 0.5758], ["C", 0.5001, 0.3378, 0.5734], ["C", 0.6658, 0.6687, 0.5764], ["C", 0.8385, 0.0075, 0.5772], ["C", 0.6613, 0.1651, 0.5753], ["C", 0.8327, 0.5054, 0.5742], ["C", 0.9987, 0.8351, 0.576], ["C", 0.9997, 0.3378, 0.575], ["Si", 0.1675, 0.666, 0.5337], ["Si", 0.3341, 0.0, 0.5336], ["Si", 0.1674, 0.1675, 0.5349], ["Si", 0.3337, 0.5008, 0.5351], ["Si", 0.4998, 0.8327, 0.5352], ["Si", 0.4993, 0.3348, 0.5331], ["Si", 0.6659, 0.667, 0.5354], ["Si", 0.8347, 0.0018, 0.5356], ["Si", 0.6658, 0.1651, 0.5339], ["Si", 0.8333, 0.5015, 0.5334], ["Si", 0.9986, 0.8338, 0.5341], ["Si", 0.0001, 0.3336, 0.5346], ["C", 0.1667, 0.5, 0.5209], ["C", 0.3333, 0.8333, 0.5209], ["C", 0.1667, 1.0, 0.5209], ["C", 0.3333, 0.3333, 0.5209], ["C", 0.5, 0.6667, 0.5209], ["C", 0.5, 0.1667, 0.5209], ["C", 0.6667, 0.5, 0.5209], ["C", 0.8333, 0.8333, 0.5209], ["C", 0.6667, 1.0, 0.5209], ["C", 0.8333, 0.3333, 0.5209], ["C", 0.0, 0.6667, 0.5209], ["C", 0.0, 0.1667, 0.5209], ["Si", 0.1667, 0.5, 0.4802], ["Si", 0.3333, 0.8333, 0.4802], ["Si", 0.1667, 1.0, 0.4802], ["Si", 0.3333, 0.3333, 0.4802], ["Si", 0.5, 0.6667, 0.4802], ["Si", 0.5, 0.1667, 0.4802], ["Si", 0.6667, 0.5, 0.4802], ["Si", 0.8333, 0.8333, 0.4802], ["Si", 0.6667, 1.0, 0.4802], ["Si", 0.8333, 0.3333, 0.4802], ["Si", 0.0, 0.6667, 0.4802], ["Si", 0.0, 0.1667, 0.4802], ["C", 0.1667, 0.6667, 0.4667], ["C", 0.3333, 0.0, 0.4667], ["C", 0.1667, 0.1667, 0.4667], ["C", 0.3333, 0.5, 0.4667], ["C", 0.5, 0.8333, 0.4667], ["C", 0.5, 0.3333, 0.4667], ["C", 0.6667, 0.6667, 0.4667], ["C", 0.8333, 0.0, 0.4667], ["C", 0.6667, 0.1667, 0.4667], ["C", 0.8333, 0.5, 0.4667], ["C", 0.0, 0.8333, 0.4667], ["C", 0.0, 0.3333, 0.4667], ["Si", 0.1667, 0.6667, 0.4262], ["Si", 0.3333, 0.0, 0.4262], ["Si", 0.1667, 0.1667, 0.4262], ["Si", 0.3333, 0.5, 0.4262], ["Si", 0.5, 0.8333, 0.4262], ["Si", 0.5, 0.3333, 0.4262], ["Si", 0.6667, 0.6667, 0.4262], ["Si", 0.8333, 0.0, 0.4262], ["Si", 0.6667, 0.1667, 0.4262], ["Si", 0.8333, 0.5, 0.4262], ["Si", 0.0, 0.8333, 0.4262], ["Si", 0.0, 0.3333, 0.4262], ["C", 1.0, 0.5, 0.4128], ["C", 0.1667, 0.8333, 0.4128], ["C", 0.0, 0.0, 0.4128], ["C", 0.1667, 0.3333, 0.4128], ["C", 0.3333, 0.6667, 0.4128], ["C", 0.3333, 0.1667, 0.4128], ["C", 0.5, 0.5, 0.4128], ["C", 0.6667, 0.8333, 0.4128], ["C", 0.5, 1.0, 0.4128], ["C", 0.6667, 0.3333, 0.4128], ["C", 0.8333, 0.6667, 0.4128], ["C", 0.8333, 0.1667, 0.4128], ["Si", 1.0, 0.5, 0.3721], ["Si", 0.1667, 0.8333, 0.3721], ["Si", 0.0, 0.0, 0.3721], ["Si", 0.1667, 0.3333, 0.3721], ["Si", 0.3333, 0.6667, 0.3721], ["Si", 0.3333, 0.1667, 0.3721], ["Si", 0.5, 0.5, 0.3721], ["Si", 0.6667, 0.8333, 0.3721], ["Si", 0.5, 1.0, 0.3721], ["Si", 0.6667, 0.3333, 0.3721], ["Si", 0.8333, 0.6667, 0.3721], ["Si", 0.8333, 0.1667, 0.3721], ["C", 0.1667, 0.6667, 0.3586], ["C", 0.3333, 0.0, 0.3586], ["C", 0.1667, 0.1667, 0.3586], ["C", 0.3333, 0.5, 0.3586], ["C", 0.5, 0.8333, 0.3586], ["C", 0.5, 0.3333, 0.3586], ["C", 0.6667, 0.6667, 0.3586], ["C", 0.8333, 0.0, 0.3586], ["C", 0.6667, 0.1667, 0.3586], ["C", 0.8333, 0.5, 0.3586], ["C", 0.0, 0.8333, 0.3586], ["C", 0.0, 0.3333, 0.3586], ["H", 0.1667, 0.6667, 0.3356], ["H", 0.3333, 0.0, 0.3356], ["H", 0.1667, 0.1667, 0.3356], ["H", 0.3333, 0.5, 0.3356], ["H", 0.5, 0.8333, 0.3356], ["H", 0.5, 0.3333, 0.3356], ["H", 0.6667, 0.6667, 0.3356], ["H", 0.8333, 0.0, 0.3356], ["H", 0.6667, 0.1667, 0.3356], ["H", 0.8333, 0.5, 0.3356], ["H", 0.0, 0.8333, 0.3356], ["H", 0.0, 0.3333, 0.3356], ["Si", 0.002, 0.5009, 0.0048], ["Si", 0.1628, 0.8324, 0.9991], ["Si", 0.0048, 0.0043, 0.9994], ["Si", 0.1714, 0.3364, 0.9997], ["Si", 0.3346, 0.6684, 0.9982], ["Si", 0.3389, 0.1682, 0.9978], ["Si", 0.5022, 0.501, 0.9986], ["Si", 0.6736, 0.8367, 0.9981], ["Si", 0.501, 0.9987, 0.9991], ["Si", 0.6714, 0.3275, 0.9989], ["Si", 0.8313, 0.6597, 0.999], ["Si", 0.8379, 0.1674, 0.9997], ["C", 0.1701, 0.6696, 0.0136], ["C", 0.3337, 0.9991, 0.0124], ["C", 0.1724, 0.1697, 0.013], ["C", 0.3361, 0.5029, 0.0128], ["C", 0.5027, 0.833, 0.0122], ["C", 0.5054, 0.3342, 0.0122], ["C", 0.6683, 0.6673, 0.0127], ["C", 0.8371, 0.0018, 0.0132], ["C", 0.6686, 0.163, 0.0134], ["C", 0.8327, 0.4965, 0.0141], ["C", 0.9974, 0.8319, 0.0128], ["C", 0.0032, 0.333, 0.0141], ["Si", 0.1676, 0.6675, 0.0543], ["Si", 0.3333, 0.0001, 0.0534], ["Si", 0.1681, 0.1673, 0.0536], ["Si", 0.3342, 0.5008, 0.0536], ["Si", 0.5006, 0.8331, 0.0533], ["Si", 0.5009, 0.3334, 0.0532], ["Si", 0.6669, 0.667, 0.0534], ["Si", 0.8336, 1.0, 0.0537], ["Si", 0.6665, 0.1656, 0.0538], ["Si", 0.8327, 0.4994, 0.0545], ["Si", 0.9993, 0.8332, 0.0535], ["Si", 0.0005, 0.333, 0.0545], ["C", 0.1667, 0.5, 0.0675], ["C", 0.3333, 0.8333, 0.0675], ["C", 0.1667, 1.0, 0.0675], ["C", 0.3333, 0.3333, 0.0675], ["C", 0.5, 0.6667, 0.0675], ["C", 0.5, 0.1667, 0.0675], ["C", 0.6667, 0.5, 0.0675], ["C", 0.8333, 0.8333, 0.0675], ["C", 0.6667, 1.0, 0.0675], ["C", 0.8333, 0.3333, 0.0675], ["C", 0.0, 0.6667, 0.0675], ["C", 0.0, 0.1667, 0.0675], ["Si", 0.1667, 0.5, 0.1081], ["Si", 0.3333, 0.8333, 0.1081], ["Si", 0.1667, 1.0, 0.1081], ["Si", 0.3333, 0.3333, 0.1081], ["Si", 0.5, 0.6667, 0.1081], ["Si", 0.5, 0.1667, 0.1081], ["Si", 0.6667, 0.5, 0.1081], ["Si", 0.8333, 0.8333, 0.1081], ["Si", 0.6667, 1.0, 0.1081], ["Si", 0.8333, 0.3333, 0.1081], ["Si", 0.0, 0.6667, 0.1081], ["Si", 0.0, 0.1667, 0.1081], ["C", 0.1667, 0.6667, 0.1217], ["C", 0.3333, 0.0, 0.1217], ["C", 0.1667, 0.1667, 0.1217], ["C", 0.3333, 0.5, 0.1217], ["C", 0.5, 0.8333, 0.1217], ["C", 0.5, 0.3333, 0.1217], ["C", 0.6667, 0.6667, 0.1217], ["C", 0.8333, 0.0, 0.1217], ["C", 0.6667, 0.1667, 0.1217], ["C", 0.8333, 0.5, 0.1217], ["C", 0.0, 0.8333, 0.1217], ["C", 0.0, 0.3333, 0.1217], ["Si", 0.1667, 0.6667, 0.1622], ["Si", 0.3333, 0.0, 0.1622], ["Si", 0.1667, 0.1667, 0.1622], ["Si", 0.3333, 0.5, 0.1622], ["Si", 0.5, 0.8333, 0.1622], ["Si", 0.5, 0.3333, 0.1622], ["Si", 0.6667, 0.6667, 0.1622], ["Si", 0.8333, 0.0, 0.1622], ["Si", 0.6667, 0.1667, 0.1622], ["Si", 0.8333, 0.5, 0.1622], ["Si", 0.0, 0.8333, 0.1622], ["Si", 0.0, 0.3333, 0.1622], ["C", 1.0, 0.5, 0.1756], ["C", 0.1667, 0.8333, 0.1756], ["C", 0.0, 0.0, 0.1756], ["C", 0.1667, 0.3333, 0.1756], ["C", 0.3333, 0.6667, 0.1756], ["C", 0.3333, 0.1667, 0.1756], ["C", 0.5, 0.5, 0.1756], ["C", 0.6667, 0.8333, 0.1756], ["C", 0.5, 1.0, 0.1756], ["C", 0.6667, 0.3333, 0.1756], ["C", 0.8333, 0.6667, 0.1756], ["C", 0.8333, 0.1667, 0.1756], ["Si", 1.0, 0.5, 0.2162], ["Si", 0.1667, 0.8333, 0.2162], ["Si", 0.0, 0.0, 0.2162], ["Si", 0.1667, 0.3333, 0.2162], ["Si", 0.3333, 0.6667, 0.2162], ["Si", 0.3333, 0.1667, 0.2162], ["Si", 0.5, 0.5, 0.2162], ["Si", 0.6667, 0.8333, 0.2162], ["Si", 0.5, 1.0, 0.2162], ["Si", 0.6667, 0.3333, 0.2162], ["Si", 0.8333, 0.6667, 0.2162], ["Si", 0.8333, 0.1667, 0.2162], ["C", 0.1667, 0.6667, 0.2298], ["C", 0.3333, 0.0, 0.2298], ["C", 0.1667, 0.1667, 0.2298], ["C", 0.3333, 0.5, 0.2298], ["C", 0.5, 0.8333, 0.2298], ["C", 0.5, 0.3333, 0.2298], ["C", 0.6667, 0.6667, 0.2298], ["C", 0.8333, 0.0, 0.2298], ["C", 0.6667, 0.1667, 0.2298], ["C", 0.8333, 0.5, 0.2298], ["C", 0.0, 0.8333, 0.2298], ["C", 0.0, 0.3333, 0.2298], ["H", 0.1667, 0.6667, 0.2527], ["H", 0.3333, 0.0, 0.2527], ["H", 0.1667, 0.1667, 0.2527], ["H", 0.3333, 0.5, 0.2527], ["H", 0.5, 0.8333, 0.2527], ["H", 0.5, 0.3333, 0.2527], ["H", 0.6667, 0.6667, 0.2527], ["H", 0.8333, 0.0, 0.2527], ["H", 0.6667, 0.1667, 0.2527], ["H", 0.8333, 0.5, 0.2527], ["H", 0.0, 0.8333, 0.2527], ["H", 0.0, 0.3333, 0.2527], ["O", 0.8371, 0.6769, 0.6254], ["La", 0.3059, 0.8467, 0.9302], ["O", 0.3168, 0.6606, 0.6254], ["O", 0.3482, 0.5192, 0.8472], ["La", 0.183, 0.1863, 0.9317], ["O", 0.8042, 0.1043, 0.8517], ["O", 0.9361, 0.2143, 0.6852], ["O", 0.6345, 0.4386, 0.8328], ["O", 0.3258, 0.673, 0.963], ["O", 0.9337, 0.9392, 0.7973], ["O", 0.9332, 0.7339, 0.7195], ["O", 0.8512, 0.1809, 0.9647], ["Ca", 0.8787, 0.8212, 0.9386], ["O", 0.6941, 0.6572, 0.9068], ["O", 0.5431, 0.3855, 0.7541], ["O", 0.1661, 0.3447, 0.9647], ["O", 0.2194, 0.4787, 0.7566], ["La", 0.5513, 0.2357, 0.7912], ["La", 0.1159, 0.3615, 0.8595], ["La", 0.7335, 0.4806, 0.7212], ["O", 0.8391, 0.8731, 0.6777], ["La", 0.1484, 0.647, 0.7227], ["O", 0.2427, 0.0242, 0.678], ["La", 0.0181, 0.8239, 0.6673], ["La", 0.4208, 0.5415, 0.7225], ["O", 0.6282, 0.6, 0.6989], ["La", 0.0091, 0.4715, 0.7875], ["La", 0.0637, 0.4375, 0.6576], ["La", 0.3245, 0.1147, 0.8684], ["Ca", 0.5487, 0.5402, 0.8669], ["Ca", 0.7625, 0.8319, 0.7213], ["O", 0.6719, 0.775, 0.8423], ["Ca", 0.1521, 0.143, 0.8023], ["O", 0.3875, 0.1778, 0.6215], ["O", 0.4345, 0.7774, 0.7114], ["O", 0.0027, 0.5087, 0.8453], ["O", 0.1597, 0.6234, 0.9098], ["O", 0.5019, 0.9979, 0.9636], ["O", 0.0134, 0.0156, 0.9647], ["O", 0.8307, 0.4257, 0.9028], ["La", 0.37, 0.5442, 0.7981], ["O", 0.3251, 0.0891, 0.8168], ["O", 0.6258, 0.2684, 0.6899], ["La", 0.6241, 0.4339, 0.9309], ["O", 0.2722, 0.8622, 0.864], ["O", 0.3461, 0.1735, 0.9629], ["La", 0.7557, 0.314, 0.8554], ["O", 0.134, 0.6866, 0.6759], ["Ca", 0.6161, 0.2177, 0.6437], ["La", 0.6815, 0.0985, 0.9299], ["O", 0.9849, 0.5216, 0.6217], ["O", 0.0655, 0.9378, 0.9025], ["O", 0.493, 0.9918, 0.6255], ["La", 0.78, 0.6873, 0.8086], ["O", 0.0366, 0.2711, 0.9076], ["La", 0.3671, 0.13, 0.7225], ["O", 0.9604, 0.7783, 0.8444], ["O", 0.1545, 0.3282, 0.6239], ["La", 0.1856, 0.8268, 0.8172], ["O", 0.2804, 0.695, 0.7977], ["O", 0.3089, 0.2978, 0.7023], ["O", 0.0328, 0.0134, 0.6257], ["O", 0.8184, 0.2006, 0.624], ["O", 0.6877, 0.3162, 0.9642], ["O", 0.2028, 0.4819, 0.6977], ["La", 0.9079, 0.9491, 0.8657], ["O", 0.5345, 0.8749, 0.9081], ["O", 0.0821, 0.3107, 0.8071], ["O", 0.7855, 0.2913, 0.8022], ["Ca", 0.3734, 0.8144, 0.6618], ["O", 0.256, 0.8795, 0.7476], ["La", 0.5323, 0.9051, 0.8567], ["Ca", 0.6541, 0.6685, 0.6522], ["O", 0.6871, 0.8462, 0.963], ["O", 0.9768, 0.678, 0.7863], ["Ca", 0.8565, 0.042, 0.6496], ["La", 0.8073, 0.075, 0.7983], ["La", 0.0809, 0.2536, 0.7274], ["O", 0.5564, 0.1258, 0.8795], ["O", 0.1506, 0.8203, 0.9645], ["Ca", 0.7525, 0.1846, 0.718], ["O", 0.5002, 0.504, 0.9636], ["O", 0.128, 0.1434, 0.8523], ["O", 0.827, 0.0553, 0.7453], ["O", 0.9208, 0.4196, 0.7357], ["Ca", 0.0467, 0.8784, 0.7566], ["La", 0.4694, 0.875, 0.7602], ["La", 0.2719, 0.2372, 0.6549], ["O", 0.6691, 0.8472, 0.6249], ["Ca", 0.5151, 0.6846, 0.9352], ["O", 0.4903, 0.4781, 0.6249], ["La", 0.0052, 0.6648, 0.8822], ["La", 0.0264, 0.4315, 0.9394], ["O", 0.8209, 0.6325, 0.9646], ["O", 0.4103, 0.3237, 0.8978], ["O", 0.5636, 0.701, 0.767], ["O", 0.5586, 0.99, 0.8074], ["O", 0.561, 0.1181, 0.749], ["O", 0.1784, 0.123, 0.7522]]}, "structure_after_r2scan": {"lattice_angstrom": [[9.228, 5.328, 0.0], [-9.228, 5.328, 0.0], [0.0, 0.0, 46.579]], "sites_fractional": [["Si", 0.9951, 0.5031, 0.5882], ["Si", 0.164, 0.8317, 0.5809], ["Si", 0.006, 0.0054, 0.5913], ["Si", 0.164, 0.3342, 0.5895], ["Si", 0.3306, 0.6639, 0.5912], ["Si", 0.3402, 0.1679, 0.5885], ["Si", 0.4957, 0.4986, 0.5905], ["Si", 0.6643, 0.8352, 0.5907], ["Si", 0.4935, 0.9907, 0.5909], ["Si", 0.6648, 0.3354, 0.579], ["Si", 0.8274, 0.6669, 0.5911], ["Si", 0.8313, 0.1755, 0.5902], ["C", 0.1657, 0.666, 0.5746], ["C", 0.3326, 0.9982, 0.5749], ["C", 0.1706, 0.1688, 0.5761], ["C", 0.3309, 0.4996, 0.5759], ["C", 0.497, 0.8309, 0.5758], ["C", 0.4987, 0.3358, 0.5736], ["C", 0.6636, 0.6671, 0.5762], ["C", 0.8354, 0.0053, 0.5774], ["C", 0.6598, 0.1637, 0.5754], ["C", 0.8305, 0.5036, 0.5741], ["C", 0.9967, 0.8334, 0.5762], ["C", 0.9984, 0.3365, 0.5752], ["Si", 0.1674, 0.6659, 0.5338], ["Si", 0.3335, 0.9995, 0.5338], ["Si", 0.1671, 0.1672, 0.5352], ["Si", 0.3336, 0.5007, 0.5353], ["Si", 0.4992, 0.8321, 0.5353], ["Si", 0.499, 0.3346, 0.5332], ["Si", 0.6654, 0.6667, 0.5355], ["Si", 0.8345, 0.0016, 0.5359], ["Si", 0.6655, 0.1647, 0.5339], ["Si", 0.833, 0.5013, 0.5334], ["Si", 0.9983, 0.8336, 0.5343], ["Si", 0.0001, 0.3334, 0.5349], ["C", 0.1667, 0.5, 0.5209], ["C", 0.3333, 0.8333, 0.5209], ["C", 0.1667, 1.0, 0.5209], ["C", 0.3333, 0.3333, 0.5209], ["C", 0.5, 0.6667, 0.5209], ["C", 0.5, 0.1667, 0.5209], ["C", 0.6667, 0.5, 0.5209], ["C", 0.8333, 0.8333, 0.5209], ["C", 0.6667, 1.0, 0.5209], ["C", 0.8333, 0.3333, 0.5209], ["C", 0.0, 0.6667, 0.5209], ["C", 0.0, 0.1667, 0.5209], ["Si", 0.1667, 0.5, 0.4802], ["Si", 0.3333, 0.8333, 0.4802], ["Si", 0.1667, 1.0, 0.4802], ["Si", 0.3333, 0.3333, 0.4802], ["Si", 0.5, 0.6667, 0.4802], ["Si", 0.5, 0.1667, 0.4802], ["Si", 0.6667, 0.5, 0.4802], ["Si", 0.8333, 0.8333, 0.4802], ["Si", 0.6667, 1.0, 0.4802], ["Si", 0.8333, 0.3333, 0.4802], ["Si", 0.0, 0.6667, 0.4802], ["Si", 0.0, 0.1667, 0.4802], ["C", 0.1667, 0.6667, 0.4667], ["C", 0.3333, 0.0, 0.4667], ["C", 0.1667, 0.1667, 0.4667], ["C", 0.3333, 0.5, 0.4667], ["C", 0.5, 0.8333, 0.4667], ["C", 0.5, 0.3333, 0.4667], ["C", 0.6667, 0.6667, 0.4667], ["C", 0.8333, 0.0, 0.4667], ["C", 0.6667, 0.1667, 0.4667], ["C", 0.8333, 0.5, 0.4667], ["C", 0.0, 0.8333, 0.4667], ["C", 0.0, 0.3333, 0.4667], ["Si", 0.1667, 0.6667, 0.4262], ["Si", 0.3333, 0.0, 0.4262], ["Si", 0.1667, 0.1667, 0.4262], ["Si", 0.3333, 0.5, 0.4262], ["Si", 0.5, 0.8333, 0.4262], ["Si", 0.5, 0.3333, 0.4262], ["Si", 0.6667, 0.6667, 0.4262], ["Si", 0.8333, 0.0, 0.4262], ["Si", 0.6667, 0.1667, 0.4262], ["Si", 0.8333, 0.5, 0.4262], ["Si", 0.0, 0.8333, 0.4262], ["Si", 0.0, 0.3333, 0.4262], ["C", 1.0, 0.5, 0.4128], ["C", 0.1667, 0.8333, 0.4128], ["C", 0.0, 0.0, 0.4128], ["C", 0.1667, 0.3333, 0.4128], ["C", 0.3333, 0.6667, 0.4128], ["C", 0.3333, 0.1667, 0.4128], ["C", 0.5, 0.5, 0.4128], ["C", 0.6667, 0.8333, 0.4128], ["C", 0.5, 1.0, 0.4128], ["C", 0.6667, 0.3333, 0.4128], ["C", 0.8333, 0.6667, 0.4128], ["C", 0.8333, 0.1667, 0.4128], ["Si", 1.0, 0.5, 0.3721], ["Si", 0.1667, 0.8333, 0.3721], ["Si", 0.0, 0.0, 0.3721], ["Si", 0.1667, 0.3333, 0.3721], ["Si", 0.3333, 0.6667, 0.3721], ["Si", 0.3333, 0.1667, 0.3721], ["Si", 0.5, 0.5, 0.3721], ["Si", 0.6667, 0.8333, 0.3721], ["Si", 0.5, 1.0, 0.3721], ["Si", 0.6667, 0.3333, 0.3721], ["Si", 0.8333, 0.6667, 0.3721], ["Si", 0.8333, 0.1667, 0.3721], ["C", 0.1667, 0.6667, 0.3586], ["C", 0.3333, 0.0, 0.3586], ["C", 0.1667, 0.1667, 0.3586], ["C", 0.3333, 0.5, 0.3586], ["C", 0.5, 0.8333, 0.3586], ["C", 0.5, 0.3333, 0.3586], ["C", 0.6667, 0.6667, 0.3586], ["C", 0.8333, 0.0, 0.3586], ["C", 0.6667, 0.1667, 0.3586], ["C", 0.8333, 0.5, 0.3586], ["C", 0.0, 0.8333, 0.3586], ["C", 0.0, 0.3333, 0.3586], ["H", 0.1667, 0.6667, 0.3356], ["H", 0.3333, 0.0, 0.3356], ["H", 0.1667, 0.1667, 0.3356], ["H", 0.3333, 0.5, 0.3356], ["H", 0.5, 0.8333, 0.3356], ["H", 0.5, 0.3333, 0.3356], ["H", 0.6667, 0.6667, 0.3356], ["H", 0.8333, 0.0, 0.3356], ["H", 0.6667, 0.1667, 0.3356], ["H", 0.8333, 0.5, 0.3356], ["H", 0.0, 0.8333, 0.3356], ["H", 0.0, 0.3333, 0.3356], ["Si", 0.0006, 0.5003, 0.0095], ["Si", 0.1617, 0.8317, 0.9993], ["Si", 0.0007, 0.9995, 0.9993], ["Si", 0.1705, 0.3343, 0.9993], ["Si", 0.335, 0.6655, 0.9985], ["Si", 0.3367, 0.1663, 0.9976], ["Si", 0.5022, 0.497, 0.9985], ["Si", 0.6702, 0.833, 0.9977], ["Si", 0.4989, 0.9961, 0.9987], ["Si", 0.6697, 0.3261, 0.9995], ["Si", 0.8315, 0.6597, 0.999], ["Si", 0.8321, 0.1625, 0.9997], ["C", 0.1691, 0.6675, 0.0136], ["C", 0.3324, 0.9977, 0.0122], ["C", 0.1692, 0.1668, 0.0125], ["C", 0.3356, 0.4998, 0.0126], ["C", 0.5014, 0.8312, 0.0123], ["C", 0.5035, 0.3313, 0.0124], ["C", 0.6673, 0.6651, 0.0125], ["C", 0.8343, 0.9987, 0.0131], ["C", 0.6657, 0.1609, 0.0135], ["C", 0.8318, 0.4958, 0.0145], ["C", 0.9969, 0.8303, 0.0131], ["C", 0.0008, 0.3318, 0.0133], ["Si", 0.1681, 0.6679, 0.0548], ["Si", 0.3331, 0.0002, 0.0531], ["Si", 0.1679, 0.1668, 0.0532], ["Si", 0.3347, 0.5002, 0.0533], ["Si", 0.5009, 0.8328, 0.0531], ["Si", 0.5002, 0.3324, 0.0532], ["Si", 0.6667, 0.6671, 0.0531], ["Si", 0.8326, 0.9989, 0.0535], ["Si", 0.6654, 0.1645, 0.0537], ["Si", 0.8319, 0.4994, 0.0551], ["Si", 0.999, 0.8333, 0.0535], ["Si", 1.0, 0.3321, 0.0549], ["C", 0.1667, 0.5, 0.0675], ["C", 0.3333, 0.8333, 0.0675], ["C", 0.1667, 1.0, 0.0675], ["C", 0.3333, 0.3333, 0.0675], ["C", 0.5, 0.6667, 0.0675], ["C", 0.5, 0.1667, 0.0675], ["C", 0.6667, 0.5, 0.0675], ["C", 0.8333, 0.8333, 0.0675], ["C", 0.6667, 1.0, 0.0675], ["C", 0.8333, 0.3333, 0.0675], ["C", 0.0, 0.6667, 0.0675], ["C", 0.0, 0.1667, 0.0675], ["Si", 0.1667, 0.5, 0.1081], ["Si", 0.3333, 0.8333, 0.1081], ["Si", 0.1667, 1.0, 0.1081], ["Si", 0.3333, 0.3333, 0.1081], ["Si", 0.5, 0.6667, 0.1081], ["Si", 0.5, 0.1667, 0.1081], ["Si", 0.6667, 0.5, 0.1081], ["Si", 0.8333, 0.8333, 0.1081], ["Si", 0.6667, 1.0, 0.1081], ["Si", 0.8333, 0.3333, 0.1081], ["Si", 0.0, 0.6667, 0.1081], ["Si", 0.0, 0.1667, 0.1081], ["C", 0.1667, 0.6667, 0.1217], ["C", 0.3333, 0.0, 0.1217], ["C", 0.1667, 0.1667, 0.1217], ["C", 0.3333, 0.5, 0.1217], ["C", 0.5, 0.8333, 0.1217], ["C", 0.5, 0.3333, 0.1217], ["C", 0.6667, 0.6667, 0.1217], ["C", 0.8333, 0.0, 0.1217], ["C", 0.6667, 0.1667, 0.1217], ["C", 0.8333, 0.5, 0.1217], ["C", 0.0, 0.8333, 0.1217], ["C", 0.0, 0.3333, 0.1217], ["Si", 0.1667, 0.6667, 0.1622], ["Si", 0.3333, 0.0, 0.1622], ["Si", 0.1667, 0.1667, 0.1622], ["Si", 0.3333, 0.5, 0.1622], ["Si", 0.5, 0.8333, 0.1622], ["Si", 0.5, 0.3333, 0.1622], ["Si", 0.6667, 0.6667, 0.1622], ["Si", 0.8333, 0.0, 0.1622], ["Si", 0.6667, 0.1667, 0.1622], ["Si", 0.8333, 0.5, 0.1622], ["Si", 0.0, 0.8333, 0.1622], ["Si", 0.0, 0.3333, 0.1622], ["C", 1.0, 0.5, 0.1756], ["C", 0.1667, 0.8333, 0.1756], ["C", 0.0, 0.0, 0.1756], ["C", 0.1667, 0.3333, 0.1756], ["C", 0.3333, 0.6667, 0.1756], ["C", 0.3333, 0.1667, 0.1756], ["C", 0.5, 0.5, 0.1756], ["C", 0.6667, 0.8333, 0.1756], ["C", 0.5, 1.0, 0.1756], ["C", 0.6667, 0.3333, 0.1756], ["C", 0.8333, 0.6667, 0.1756], ["C", 0.8333, 0.1667, 0.1756], ["Si", 1.0, 0.5, 0.2162], ["Si", 0.1667, 0.8333, 0.2162], ["Si", 0.0, 0.0, 0.2162], ["Si", 0.1667, 0.3333, 0.2162], ["Si", 0.3333, 0.6667, 0.2162], ["Si", 0.3333, 0.1667, 0.2162], ["Si", 0.5, 0.5, 0.2162], ["Si", 0.6667, 0.8333, 0.2162], ["Si", 0.5, 1.0, 0.2162], ["Si", 0.6667, 0.3333, 0.2162], ["Si", 0.8333, 0.6667, 0.2162], ["Si", 0.8333, 0.1667, 0.2162], ["C", 0.1667, 0.6667, 0.2298], ["C", 0.3333, 0.0, 0.2298], ["C", 0.1667, 0.1667, 0.2298], ["C", 0.3333, 0.5, 0.2298], ["C", 0.5, 0.8333, 0.2298], ["C", 0.5, 0.3333, 0.2298], ["C", 0.6667, 0.6667, 0.2298], ["C", 0.8333, 0.0, 0.2298], ["C", 0.6667, 0.1667, 0.2298], ["C", 0.8333, 0.5, 0.2298], ["C", 0.0, 0.8333, 0.2298], ["C", 0.0, 0.3333, 0.2298], ["H", 0.1667, 0.6667, 0.2527], ["H", 0.3333, 0.0, 0.2527], ["H", 0.1667, 0.1667, 0.2527], ["H", 0.3333, 0.5, 0.2527], ["H", 0.5, 0.8333, 0.2527], ["H", 0.5, 0.3333, 0.2527], ["H", 0.6667, 0.6667, 0.2527], ["H", 0.8333, 0.0, 0.2527], ["H", 0.6667, 0.1667, 0.2527], ["H", 0.8333, 0.5, 0.2527], ["H", 0.0, 0.8333, 0.2527], ["H", 0.0, 0.3333, 0.2527], ["O", 0.8285, 0.6714, 0.6255], ["La", 0.2989, 0.8344, 0.9302], ["O", 0.3106, 0.6556, 0.6254], ["O", 0.3782, 0.5726, 0.8529], ["La", 0.1659, 0.1718, 0.9322], ["O", 0.748, 0.0333, 0.8583], ["O", 0.9209, 0.2054, 0.6852], ["O", 0.648, 0.4065, 0.8368], ["O", 0.3254, 0.6687, 0.9636], ["O", 0.9341, 0.9233, 0.799], ["O", 0.9174, 0.6975, 0.7188], ["O", 0.8424, 0.1736, 0.9649], ["Ca", 0.8694, 0.8064, 0.937], ["O", 0.6824, 0.6359, 0.9063], ["O", 0.5801, 0.4268, 0.7688], ["O", 0.1599, 0.3395, 0.9644], ["O", 0.2038, 0.4665, 0.7568], ["La", 0.561, 0.2229, 0.7953], ["La", 0.1573, 0.3717, 0.8643], ["La", 0.7024, 0.4646, 0.7242], ["O", 0.8272, 0.8618, 0.6786], ["La", 0.0944, 0.6229, 0.7251], ["O", 0.2221, 0.0205, 0.6787], ["La", 0.0039, 0.8111, 0.6669], ["La", 0.3968, 0.5456, 0.7211], ["O", 0.6042, 0.5846, 0.6998], ["La", 0.0138, 0.4438, 0.7931], ["La", 0.0526, 0.4315, 0.6571], ["La", 0.3173, 0.1, 0.8696], ["Ca", 0.5553, 0.5256, 0.8665], ["Ca", 0.7084, 0.8303, 0.7189], ["O", 0.6586, 0.737, 0.833], ["Ca", 0.1506, 0.1421, 0.8025], ["O", 0.3826, 0.175, 0.622], ["O", 0.4763, 0.8062, 0.7069], ["O", 0.9973, 0.4622, 0.8483], ["O", 0.154, 0.6044, 0.9104], ["O", 0.4989, 0.9933, 0.9633], ["O", 0.0024, 0.001, 0.9644], ["O", 0.8287, 0.4171, 0.9045], ["La", 0.3881, 0.5564, 0.7996], ["O", 0.3265, 0.0936, 0.8177], ["O", 0.6075, 0.2597, 0.6902], ["La", 0.6089, 0.4024, 0.9295], ["O", 0.2671, 0.8483, 0.8621], ["O", 0.3407, 0.1721, 0.9625], ["La", 0.7567, 0.2671, 0.8602], ["O", 0.1238, 0.6821, 0.6763], ["Ca", 0.6059, 0.2094, 0.6446], ["La", 0.6752, 0.0638, 0.9285], ["O", 0.9801, 0.5222, 0.6215], ["O", 0.0613, 0.9272, 0.9014], ["O", 0.4875, 0.9876, 0.6255], ["La", 0.7719, 0.6333, 0.8068], ["O", 0.0113, 0.2556, 0.908], ["La", 0.3352, 0.1121, 0.7231], ["O", 0.9551, 0.7471, 0.8423], ["O", 0.1509, 0.3253, 0.6244], ["La", 0.1849, 0.8278, 0.814], ["O", 0.2663, 0.6788, 0.799], ["O", 0.2989, 0.2969, 0.704], ["O", 0.0253, 0.0092, 0.6261], ["O", 0.8152, 0.1976, 0.6242], ["O", 0.693, 0.3226, 0.965], ["O", 0.1856, 0.4811, 0.6978], ["La", 0.9037, 0.9257, 0.8614], ["O", 0.5112, 0.8427, 0.9078], ["O", 0.1632, 0.3549, 0.8129], ["O", 0.7912, 0.2384, 0.8061], ["Ca", 0.3644, 0.8071, 0.6622], ["O", 0.2261, 0.8677, 0.7476], ["La", 0.4936, 0.8352, 0.8569], ["Ca", 0.6435, 0.6603, 0.653], ["O", 0.6784, 0.8376, 0.9623], ["O", 0.9762, 0.6514, 0.784], ["Ca", 0.845, 0.0317, 0.6501], ["La", 0.7544, 0.9949, 0.7964], ["La", 0.0597, 0.2448, 0.7274], ["O", 0.5442, 0.1372, 0.8929], ["O", 0.1482, 0.8157, 0.9648], ["Ca", 0.7294, 0.1723, 0.718], ["O", 0.5019, 0.4926, 0.9636], ["O", 0.117, 0.13, 0.8524], ["O", 0.808, 0.0428, 0.7463], ["O", 0.8927, 0.3962, 0.7359], ["Ca", 0.0115, 0.8639, 0.7558], ["La", 0.4407, 0.8684, 0.7576], ["La", 0.2665, 0.2346, 0.6557], ["O", 0.6624, 0.8397, 0.6251], ["Ca", 0.502, 0.6612, 0.9353], ["O", 0.4875, 0.475, 0.6248], ["La", 0.003, 0.6385, 0.8802], ["La", 0.0023, 0.4126, 0.9396], ["O", 0.8244, 0.6305, 0.9649], ["O", 0.3725, 0.3207, 0.895], ["O", 0.5546, 0.7252, 0.7639], ["O", 0.52, 0.9571, 0.8065], ["O", 0.5372, 0.1175, 0.7492], ["O", 0.1522, 0.108, 0.7521]]}, "definitions": "The barrier for holes is the channel's valence edge less the insulator's, and that for electrons is the insulator's conduction edge less the channel's. By our own rule, the glass's valence edge passes over one filled level for every 20 anions, which in oxides usually puts it 0.2 to 0.7 eV under the highest, and with nitrogen can put it further. Its conduction edge passes over up to as many empty levels that are spread over fewer than ten atoms.", "run_times": ["r²SCAN and HSE06 on the channel's crystal (8 atoms): 8 s on 16 vCPUs (Intel Xeon).", "melt, quench and vibrations of the glass with PET-MAD, 6 runs (94 atoms): 1,163 to 2,725 s each on 4 vCPUs (AMD EPYC, Intel Xeon).", "r²SCAN relaxation of the glass in the DFT code, 6 runs (94 atoms): 136 to 873 s each on 16 vCPUs (AMD EPYC, Intel Xeon).", "levels of the glass in the DFT code, once with HSE06 and twice with dielectric-dependent PBE0, 6 runs (94 atoms): 455 to 808 s each on 16 vCPUs (AMD EPYC, Intel Xeon).", "melt and quench of the insulator on the channel with PET-MAD, 10 runs (267 atoms): 797 to 1,412 s each on 16 vCPUs (AMD EPYC, Intel Xeon).", "r²SCAN relaxation of the stack in the DFT code, 10 runs (363 atoms): 233 to 572 s each on 16 vCPUs (AMD EPYC, Intel Xeon)."]}